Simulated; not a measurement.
{"formula": "BaHI", "space_group": "P4/nmm", "property": "Bader charges", "method": {"name": "r²SCAN+rVV10, with Bader's analysis of the density", "program": "our DFT code", "known_error": "In our tests on over 100 crystals, our DFT code's and VASP's mean charges of an element differed by 0.01 e in the median, and by about 0.3 e at most, in perchlorates, where our DFT code's match a calculation with all the electrons."}, "notes": ["A Bader charge is not an oxidation state: in a salt it's usually smaller, and in an alloy it also counts how the atoms share the space.", "Our own script averages the atoms' charges, and gives any maximum of the density on a bond between two like atoms of a non-metal or metalloid to those atoms.", "The values leave out spin–orbit coupling.", "The remaining notes are on the crystal's structure and ground state.", "The gap in r²SCAN+rVV10 is typically 20 to 30% too narrow, by our tests."], "values": {"mean_charges_e": {"Ba": 1.46, "H": -0.71, "I": -0.75}, "mean_basin_volumes_Å3": {"Ba": 27.1, "H": 12.4, "I": 45.9}}, "structure": {"origin_choice": 2, "cell": {"a": 4.713, "c": 7.689}, "sites": [["Ba", "2c", 0.25, 0.25, 0.1731], ["H", "2a", 0.75, 0.25, 0], ["I", "2c", 0.25, 0.25, 0.6591]], "relaxed_in": "r²SCAN+rVV10", "starting_structure": "a measured one from the Crystallography Open Database"}, "ground_state": {"method": "r²SCAN+rVV10", "program": "our DFT code", "energy_above_hull_meV_per_atom": 0, "magnetic_order": "none"}, "run_times": {"this_property": ["Our DFT code, r²SCAN+rVV10 single point with Bader charges (6 atoms, 216 k-points): 10 s on 4 vCPUs (Intel Xeon)."]}}